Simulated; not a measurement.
{"formula": "Ti4AuZn3", "space_group": "Pmma", "property": "Bader charges", "method": {"name": "r²SCAN, with Bader's analysis of the density", "program": "our DFT code", "known_error": "In our tests on over 100 crystals, our DFT code's and VASP's mean charges of an element differed by 0.01 e in the median, and by about 0.3 e at most, in perchlorates, where our DFT code's match a calculation with all the electrons."}, "notes": ["Sites are numbered by element in the order of the structure's list, and are given only where an element's atoms differ by 0.05 e or more.", "A Bader charge is not an oxidation state: in a salt it's usually smaller, and in an alloy it also counts how the atoms share the space.", "Our own script averages the atoms' charges, and gives any maximum of the density on a bond between two like atoms of a non-metal or metalloid to those atoms.", "Electrons between the atoms, as in an electride, count as an atom's unless the density has a maximum there.", "The values leave out spin–orbit coupling.", "The remaining notes are on the crystal's structure and ground state.", "r²SCAN can give a metal moments that are too large, or that the real one lacks, and can choose the wrong order."], "structure": {"cell": {"a": 9.1, "b": 5.756, "c": 4.823}, "sites": [["Ti", "4g", 0, 0.2556, 0], ["Ti", "4k", 0.25, 0.2558, 0.3397], ["Au", "2c", 0, 0, 0.5], ["Zn", "2d", 0, 0.5, 0.5], ["Zn", "2e", 0.25, 0, 0.8388], ["Zn", "2f", 0.25, 0.5, 0.8374]], "relaxed_in": "r²SCAN", "starting_structure": "a calculated one from the Alexandria database"}, "values": {"mean_charges_e": {"Ti": 1.07, "Au": -1.86, "Zn": -0.81}, "charges_of_unlike_sites_e": {"Zn1": -0.79, "Zn2": -0.67, "Zn3": -0.97}, "mean_basin_volumes_Å3": {"Ti": 12.0, "Au": 24.9, "Zn": 17.8}}, "ground_state": {"method": "r²SCAN", "program": "our DFT code", "energy_above_hull_meV_per_atom": 36, "magnetic_order": "ferromagnetic"}, "run_times": {"this_property": ["Our DFT code, r²SCAN single point with Bader charges (16 atoms, 384 k-points, spin-polarised): 2.6 min on 16 vCPUs (Intel Xeon)."]}}